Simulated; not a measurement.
{"formula": "AuGe3Te4", "space_group": "Amm2", "property": "orbital make-up of the electronic states", "method": {"name": "r²SCAN+rVV10, with Löwdin's projections of the states", "program": "our DFT code", "known_error": "In our tests on 61 crystals, our DFT code and VASP agreed within 0.05 eV on a centre and 1 point on a share nine times in ten, but another choice of orbitals often changes a share by 10 to 60% of itself, and typically moves a centre by 0.1 eV, or by 0.3 for an early metal's d and 0.7 for a metal's p."}, "notes": ["Our DFT code projects the states on free atoms' orbitals, made orthogonal by Löwdin's method, and our own script averages over energy, so counts and shares are approximate.", "A shell's centre is the mean energy of the middle 80% of its filled states, over all its element's atoms, and its marks are the means around their 10% and 90% points. Its count includes its share of the bonds, so a formally empty shell has one too.", "Energies are from the Fermi level, and states are counted down to −12 eV, or −17 for Ge 4s, Ge 4p, Te 5s and Te 5p. A shell may have gaps between its marks, so its centre is a mean and needn't be a level. Weight in a distant band can pull a mark far out, and the centre too.", "Densities of states are of both spins, and are converged to about 5%, except beside narrow peaks and in dips. Those at the Fermi level are averaged over about 0.1 eV, so beside a steep edge they take in its tail.", "The rest of the states lies in shells that aren't named, such as most elements' outer s, or in no orbital, as between the atoms. Most metals' empty p shells aren't projected on, so their neighbours' counts and shares take in part of that weight.", "These states are calculated without spin–orbit coupling, which would split Au 5d and Te 5p."], "structure": {"cell": {"a": 4.138, "b": 11.767, "c": 8.24}, "sites": [["Au", "2a", 0, 0, 0], ["Ge", "2a", 0, 0, 0.4989], ["Ge", "4e", 0.5, 0.2495, 0.2573], ["Te", "2b", 0.5, 0, 0.2439], ["Te", "2b", 0.5, 0, 0.7512], ["Te", "4d", 0, 0.2508, 0.9943]], "relaxed_in": "r²SCAN+rVV10", "starting_structure": "a calculated one from the Alexandria database"}, "values": {"filled_shells": {"Au 5d": {"electrons_per_atom": 9.7, "centre_eV": -4.3, "lower_mark_eV": -5.3, "upper_mark_eV": -2.5}, "Ge 4s": {"electrons_per_atom": 1.8, "centre_eV": -7.72, "lower_mark_eV": -11.6, "upper_mark_eV": -1.8}, "Ge 4p": {"electrons_per_atom": 2.3, "centre_eV": null, "lower_mark_eV": null, "upper_mark_eV": -1.0}, "Te 5s": {"electrons_per_atom": 1.8, "centre_eV": -11.6, "lower_mark_eV": -13.0, "upper_mark_eV": -6.1}, "Te 5p": {"electrons_per_atom": 4.1, "centre_eV": -3.34, "lower_mark_eV": -7.2, "upper_mark_eV": -0.8}}, "states_at_the_fermi_level_per_eV_per_atom": 0.32, "mean_states_per_eV_per_atom_in_ranges_from_the_fermi_level": {"−1.5 to 0 eV": 0.46, "−0.3 to 0 eV": 0.38, "0 to 0.3 eV": 0.29, "0 to 1.5 eV": 0.31}, "shares_at_the_fermi_level_percent": {"Te 5p": 56, "Ge 4p": 15, "Ge 4s": 12, "Au 5d": 9, "Te 5s": 3, "the rest": 5}, "states_at_the_fermi_level_per_eV_per_atom_of_its_element": {"Au 5d": 0.22, "Ge 4s": 0.1, "Ge 4p": 0.13, "Te 5s": 0.017, "Te 5p": 0.36}}, "ground_state": {"method": "r²SCAN+rVV10", "program": "our DFT code", "energy_above_hull_meV_per_atom": 67, "magnetic_order": "none"}, "notes_on_the_results": {"notes": ["Part of Ge 4p lies far down, among the s bands, which pull its lower mark down to −11.2 eV, and can pull its centre too, which comes out at −4.10 eV, so neither is given as a value.", "Within 1.5 eV of the Fermi level the density of states, per eV and atom and averaged over about 0.1 eV, is highest (0.54) at −0.70 eV. Within 1.5 eV of the Fermi level it is lowest (0.13) at +0.50 eV."]}, "run_times": {"this_property": ["Our DFT code, r²SCAN+rVV10 single point with density of states (8 atoms, 324 k-points, 1,600-point k-mesh for the density of states): 45 s on 16 vCPUs (AMD EPYC)."]}}